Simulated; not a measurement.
{"series": "Co(CO)2(NO)*, on the clean faces of conductors", "what_changes": "the face", "about": "These values are gathered from the members' own records, and the series may have further members that aren't given here. A pair of members is compared in the methods that have both. The methods disagree on it if two put it in opposite orders, each by more than any stated margin, and it's otherwise too close to tell if one is within that margin. Signs are counted likewise. A percentage is null where the mean size is within the margin. Agreement between methods doesn't show that they're right.", "quantities": [{"quantity": "the energy of Co(solid) + 2 CH4(g) + 3 H2O(g) + NH3(g) → Co(CO)2(NO)* + 8.5 H2(g), in eV", "methods_and_checks": ["Plane-wave PAW DFT. rev-vdW-DF2 made the structures and vibrations, from starts that learned potentials proposed, and r²SCAN+rVV10, optB88-vdW and RPBE are single points on those structures. optB88-vdW is close kin to rev-vdW-DF2, so their agreement shows little, and RPBE has no dispersion, so it binds large fragments too weakly. A star marks what is adsorbed. Each fragment is alone in its cell on a clean face, where a film that grows is crowded and rough. Energies are electronic, with no zero-point energy unless they say so. Against 9 binding energies of H, O and small molecules on Ru, Rh and Ir, derived from measurements, the mean absolute error was 0.33 eV (29% of the mean size) in rev-vdW-DF2, 0.49 (43%) in r²SCAN+rVV10, 0.33 (29%) in optB88-vdW and 0.29 (25%) in RPBE. In rev-vdW-DF2, all of them were too strong. RPBE's error is mostly that of NH₃ and two alkanes, which it binds too weakly or not at all. In rev-vdW-DF2, 7 differences between them of over 0.2 eV (0.61 on average) were 25% off, and 100% had the right sign. So rev-vdW-DF2 missed our pass mark (0.2 eV and 25%, with differences under 50% off and 85% right in sign). Trends between faces are barely tested. No measured case had a halogen, a precursor or a large ligand, or was on Mo or a compound. In all 26 whole reactions that were checked against tabulated enthalpies (of metal halides, carbonyls and RuO₄), all four methods put the way from the gaseous precursor to the film too far uphill, by a mean 1.6 to 1.9 eV a molecule (47% to 57% of the mean size). Their spread doesn't show this error, and how it's shared among the steps is unknown."], "members": [{"member": "Co(0001)", "note": "It has a ligand that touches its Co only by another atom than the usual N, which is 2.62 Å away. In DFT 1 of its 6 starts didn't stay whole, and the lowest of those became Co(CO)(NO)* + CO*, so this minimum may be a high and short-lived one, whose energy is no guide to how strongly the face binds it.", "rev-vdW-DF2": 4.57, "r²SCAN+rVV10": 5.55, "optB88-vdW": 4.4, "RPBE": 6.5}, {"member": "CoAl(110)", "rev-vdW-DF2": 3.86, "r²SCAN+rVV10": 4.74, "optB88-vdW": 3.68, "RPBE": 4.97}, {"member": "CoSi(100)", "note": "In DFT 1 of its 4 starts didn't stay whole, and the lowest of those became Co(CO)(NO)* + CO*, so this minimum may be a high and short-lived one, whose energy is no guide to how strongly the face binds it.", "rev-vdW-DF2": 3.97, "r²SCAN+rVV10": 4.89, "optB88-vdW": 3.73, "RPBE": 5.08}, {"member": "CoSi₂(110)", "rev-vdW-DF2": 4.53, "r²SCAN+rVV10": 5.34, "optB88-vdW": 4.2, "RPBE": 5.82}], "agreement": {"margin": 0.05, "all methods but RPBE": {"on_each_member's_sign": {"agree": 4, "disagree": 0}, "on_each_pair's_order": {"agree": 4, "disagree": 0, "too_close_to_tell": 2}}, "all methods": {"on_each_member's_sign": {"agree": 4, "disagree": 0}, "on_each_pair's_order": {"agree": 4, "disagree": 0, "too_close_to_tell": 2}}, "r²SCAN+rVV10 against rev-vdW-DF2": {"on_each_member's_sign": {"agree": 4, "disagree": 0}, "on_each_pair's_order": {"agree": 5, "disagree": 0, "too_close_to_tell": 1}, "mean_difference": 0.897, "mean_absolute_difference_as_percent_of_the_mean_size": 21.2, "mean_absolute_difference_in_changes_between_members_as_percent_of_their_mean_size": 20.4}, "optB88-vdW against rev-vdW-DF2": {"on_each_member's_sign": {"agree": 4, "disagree": 0}, "on_each_pair's_order": {"agree": 4, "disagree": 0, "too_close_to_tell": 2}, "mean_difference": -0.23, "mean_absolute_difference_as_percent_of_the_mean_size": 5.4, "mean_absolute_difference_in_changes_between_members_as_percent_of_their_mean_size": 20.1}, "RPBE against rev-vdW-DF2": {"on_each_member's_sign": {"agree": 4, "disagree": 0}, "on_each_pair's_order": {"agree": 5, "disagree": 0, "too_close_to_tell": 1}, "mean_difference": 1.36, "mean_absolute_difference_as_percent_of_the_mean_size": 32.1, "mean_absolute_difference_in_changes_between_members_as_percent_of_their_mean_size": 98.1}}}]}